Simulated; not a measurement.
{"material": "amorphous SiO₂/largely crystalline HfO₂ with an oxide layer of 50% Bi and 50% Sc, at 3.6×10¹⁴ cations/cm²", "family": "thinner and thicker dipole layers between amorphous silica and largely crystalline hafnia", "design": {"dopant": "Sc", "codopant": "Bi", "share": 50, "cations": 4}, "added_cations_1e14_per_cm2": {"Bi": 1.81, "Sc": 1.81}, "method": "Learned potentials made this structure. NEP89 quenched the two films, and PET-MAD relaxed them, and then, with every mass set to 25 u, melted the middle of the stack at 5000 K, held it at 3200 K for 4.5 ps, cooled it to 1400 K in 9 ps and then to 100 K, and relaxed it. r²SCAN at 500 eV (PAW, Γ point, dipole correction) then relaxed it for up to 12 steps, towards 0.12 eV/Å. Atoms tagged 0 stayed where the potentials put them, and those tagged 2 moved as one body. The undoped stacks' and crystalline oxides' values were calculated beforehand in the DFT code, with the same PAW files. A threshold shift is the vacuum step of a blank, which is the same stack with a layer of HfO₂, less this stack's. The blank's layer has as many cations as this one. What HSE06 adds to the blank is taken from a blank with eight. No cell was tested for whether bonds still join the silica to the hafnia.", "check_against_measurements": "At this dose the method failed its check. With La, Al and Y, mean shifts from the blank were 0.165 V off, where predicting no shift gives 0.166, though the three came out in the measured order. From the stack with no layer, which wasn't the check's zero, they were 0.05 V off. The measured values were interpolated or scaled from other doses, and the other elements and quantities are unchecked at this one. No measured shift was compared for Bi. Measured with Sc alone, in other stacks: −0.05 V for a whole film of its oxide, with fixed charge taken out (Adachi et al., ECS Transactions 11(4), 157, 2007).", "limits": "There is no silicon channel, gate metal or fixed charge, and the layer was put at the interface by hand. The potentials have no explicit long-range electrostatics. PET-MAD's energies favour large dipoles more than r²SCAN's do, so it probably exaggerates differences between layers. The slab's free faces can set its gap. The melt's height is fixed by an assumed volume for each oxide, which the added thickness mostly repeats.", "note": "This is one small glass. Its step scatters from glass to glass by 0.6 to 1.2 V, depending on the layer, so only the mean of many is a prediction. A state's shares are as the DFT code divides it among the atoms, and another division would give other shares.", "zero_of_the_shifts": "The blank only adds HfO₂ to HfO₂, which should shift nothing, yet its vacuum step lies 0.21 ± 0.05 V from that of the stack with no layer, for an unknown cause. So the zero of these shifts is unsure by about that much, and those from the blank were mostly more negative than the measured ones.", "threshold_shift_of_all_cells_V": {"mean": -0.332, "standard_error": 0.062, "cells": 126, "mean_from_the_stack_with_no_layer": -0.119}, "r2SCAN": {"vacuum_step_hafnia_less_silica_eV": -0.617, "slab_gap_eV": 3.259, "highest_filled_state_shares": {"Si": 0.01, "O": 0.94, "Hf": 0.03, "Sc": 0.0, "Bi": 0.02}, "lowest_empty_state_shares": {"Si": 0.03, "O": 0.41, "Hf": 0.01, "Sc": 0.01, "Bi": 0.54}, "threshold_shift_V": -0.314, "largest_force_left_eV_per_angstrom": 0.51, "dopants": {"Bi": {"effective_coordination_number": 3.0, "oxygen_bond_angstrom": 2.114, "share_of_its_oxygens_on_Si": 0.5, "share_of_its_oxygens_on_Hf": 0.33}, "Sc": {"effective_coordination_number": 3.67, "oxygen_bond_angstrom": 1.97, "share_of_its_oxygens_on_Si": 0.88, "share_of_its_oxygens_on_Hf": 0.12}}, "Si_O_Si_bridges": 42, "oxygens_on_one_Si": 12, "O_O_bonds": 0}, "structure_from_the_learned_potentials": {"cell_angstrom": [10.5, 10.5, 28.0], "elements": "Si O Si O O Si Si O Si O O O O Si O Si O O O O Si O Si O O Si Si Si O O O O Si O O Si O O O Si O O O Si O Si O O O O O O O Si Si O O O O O O O Si Si Si O Si O O Si O O O Hf O O O Hf Hf O Hf O O O O O O O O O O Hf O O O Hf O O O Hf O O O O O Hf O O O Hf O Hf O Hf Hf O Hf O O O O O Hf Hf O Hf Hf O O O Hf O Hf Hf O O Hf O O O Hf O Hf Hf O Sc O O O O Bi O Bi Sc", "tags": "0000110001101111111110100001111010101101010011010100110011100000000011001221112122121221222111111121221122212212212212111222111122122112212221111111111111", "positions_angstrom": [[4.75, 7.036, 8.727], [2.42, 5.132, 5.981], [0.911, 1.338, 6.246], [9.968, 1.146, 5.477], [8.352, 1.299, 12.072], [7.174, 5.524, 9.358], [4.015, 5.354, 6.358], [6.361, 6.863, 8.937], [9.177, 10.267, 5.91], [10.151, 7.78, 9.864], [5.845, 0.665, 12.291], [8.077, 5.046, 8.079], [0.369, 4.846, 12.778], [4.206, 0.97, 12.098], [4.504, 4.704, 12.4], [8.925, 7.44, 10.874], [2.158, 4.233, 10.741], [7.942, 8.752, 10.954], [4.518, 0.149, 9.261], [2.068, 8.968, 9.452], [1.334, 4.736, 9.382], [4.184, 5.686, 7.967], [3.606, 9.44, 9.991], [8.884, 2.545, 8.192], [4.571, 6.675, 5.57], [6.017, 2.934, 6.334], [1.333, 4.062, 6.574], [6.855, 1.746, 11.596], [9.333, 7.362, 12.491], [7.942, 7.366, 15.146], [3.482, 10.098, 11.525], [9.097, 10.41, 7.55], [0.637, 3.906, 11.548], [2.568, 8.235, 5.59], [4.167, 2.14, 10.989], [8.727, 3.839, 7.218], [10.228, 10.21, 12.4], [6.815, 1.484, 9.976], [7.56, 3.459, 6.129], [7.325, 5.85, 15.11], [10.188, 4.301, 6.581], [6.065, 4.503, 9.853], [1.618, 2.688, 5.74], [0.97, 7.788, 8.942], [1.588, 6.286, 9.058], [9.899, 1.049, 11.554], [4.386, 8.223, 7.666], [9.243, 9.608, 16.844], [6.209, 0.022, 7.585], [9.825, 0.765, 9.972], [0.701, 8.116, 7.408], [10.209, 9.089, 5.389], [10.419, 4.335, 10.089], [4.028, 2.558, 14.816], [6.171, 10.5, 5.955], [0.667, 1.459, 7.845], [8.212, 6.055, 10.497], [6.688, 3.248, 12.174], [4.246, 7.867, 10.061], [5.818, 1.536, 5.494], [7.659, 10.104, 5.38], [1.819, 3.884, 8.096], [4.148, 8.184, 6.044], [5.887, 1.155, 8.695], [1.2, 8.951, 6.104], [4.926, 4.071, 5.941], [9.696, 1.158, 8.436], [5.078, 9.391, 5.454], [8.58, 4.796, 15.14], [5.795, 4.209, 13.194], [1.77, 10.483, 6.115], [5.759, 2.565, 7.904], [1.335, 9.234, 16.975], [4.339, 2.458, 22.196], [0.339, 9.461, 20.608], [9.51, 4.114, 18.713], [6.745, 9.572, 17.04], [5.291, 9.43, 18.456], [7.005, 7.708, 21.093], [3.878, 6.054, 16.89], [4.342, 5.956, 22.195], [3.196, 0.708, 22.618], [6.744, 4.274, 18.874], [5.638, 7.706, 22.566], [3.707, 1.583, 13.519], [0.341, 5.96, 20.607], [5.59, 9.46, 20.609], [1.698, 2.45, 17.133], [0.386, 4.208, 22.562], [8.115, 2.458, 20.804], [8.118, 5.958, 20.802], [2.601, 4.347, 17.033], [6.718, 7.571, 18.744], [0.76, 7.555, 14.647], [4.214, 4.032, 18.302], [5.355, 5.882, 18.352], [6.534, 5.612, 16.549], [1.513, 0.611, 18.891], [8.446, 4.208, 22.615], [0.024, 5.962, 18.553], [5.587, 2.459, 20.609], [3.198, 7.709, 22.617], [2.97, 3.737, 15.159], [1.486, 7.682, 19.003], [0.336, 2.457, 20.605], [9.591, 2.457, 22.192], [3.195, 4.208, 22.62], [1.321, 5.964, 16.98], [5.637, 4.207, 22.565], [9.594, 9.457, 22.196], [6.746, 0.72, 19.003], [9.59, 5.957, 22.193], [0.389, 0.709, 22.565], [8.149, 4.079, 17.21], [1.754, 4.208, 21.092], [2.868, 9.459, 20.805], [2.72, 0.578, 17.029], [5.59, 5.957, 20.608], [4.235, 1.775, 16.251], [9.456, 0.722, 18.846], [2.085, 0.33, 15.146], [8.448, 0.71, 22.62], [4.341, 9.458, 22.194], [7.004, 0.708, 21.094], [6.813, 2.411, 17.031], [0.095, 9.511, 18.553], [8.085, 7.903, 17.231], [9.315, 2.354, 16.903], [2.865, 2.459, 20.807], [2.868, 5.957, 20.806], [5.371, 2.382, 18.428], [5.638, 0.71, 22.567], [1.754, 0.707, 21.09], [2.739, 7.645, 17.411], [4.223, 7.625, 18.822], [8.116, 9.458, 20.812], [1.756, 7.708, 21.091], [5.465, 3.274, 14.472], [8.447, 7.705, 22.619], [0.388, 7.709, 22.564], [7.004, 4.208, 21.091], [1.487, 4.262, 18.947], [8.029, 0.756, 17.43], [0.221, 2.441, 18.488], [6.531, 5.562, 13.736], [10.095, 6.163, 14.041], [9.463, 7.861, 18.766], [3.88, 9.287, 16.964], [4.236, 0.725, 18.591], [0.36, 2.331, 11.833], [8.278, 9.289, 12.917], [8.942, 6.031, 17.299], [0.454, 9.629, 14.919], [4.324, 4.013, 10.651]]}, "structure_after_r2SCAN": {"cell_angstrom": [10.5, 10.5, 28.0], "elements": "Si O Si O O Si Si O Si O O O O Si O Si O O O O Si O Si O O Si Si Si O O O O Si O O Si O O O Si O O O Si O Si O O O O O O O Si Si O O O O O O O Si Si Si O Si O O Si O O O Hf O O O Hf Hf O Hf O O O O O O O O O O Hf O O O Hf O O O Hf O O O O O Hf O O O Hf O Hf O Hf Hf O Hf O O O O O Hf Hf O Hf Hf O O O Hf O Hf Hf O O Hf O O O Hf O Hf Hf O Sc O O O O Bi O Bi Sc", "tags": "0000110001101111111110100001111010101101010011010100110011100000000011001221112122121221222111111121221122212212212212111222111122122112212221111111111111", "positions_angstrom": [[4.75, 7.036, 8.727], [2.42, 5.132, 5.981], [0.911, 1.338, 6.246], [9.968, 1.146, 5.477], [8.475, 1.197, 12.063], [7.177, 5.528, 9.375], [4.015, 5.354, 6.358], [6.361, 6.863, 8.937], [9.177, 10.267, 5.91], [10.142, 7.796, 9.834], [6.016, 0.373, 12.192], [8.077, 5.046, 8.079], [0.565, 4.558, 12.818], [4.362, 0.675, 12.157], [4.672, 4.449, 12.857], [8.982, 7.422, 10.898], [2.346, 4.169, 10.726], [8.007, 8.722, 11.088], [4.509, 0.164, 9.268], [2.075, 8.966, 9.424], [1.462, 4.73, 9.41], [4.184, 5.686, 7.967], [3.616, 9.398, 9.955], [8.884, 2.545, 8.192], [4.571, 6.675, 5.57], [6.017, 2.934, 6.334], [1.333, 4.062, 6.574], [6.955, 1.534, 11.558], [9.554, 7.322, 12.465], [8.896, 6.168, 15.275], [3.55, 9.914, 11.514], [9.097, 10.41, 7.55], [0.84, 3.739, 11.518], [2.568, 8.235, 5.59], [4.212, 1.99, 11.245], [8.727, 3.839, 7.218], [10.38, 10.134, 12.389], [6.878, 1.421, 9.936], [7.56, 3.459, 6.129], [7.856, 4.863, 15.396], [10.188, 4.301, 6.581], [6.065, 4.537, 9.94], [1.618, 2.688, 5.74], [0.97, 7.788, 8.942], [1.614, 6.298, 9.11], [10.023, 0.946, 11.521], [4.386, 8.223, 7.666], [9.893, 8.446, 17.071], [6.209, 0.022, 7.585], [9.832, 0.691, 9.947], [0.701, 8.116, 7.408], [10.209, 9.089, 5.389], [10.57, 4.283, 10.142], [4.435, 1.779, 15.016], [6.171, 10.5, 5.955], [0.667, 1.459, 7.845], [8.24, 6.061, 10.502], [6.646, 3.013, 12.127], [4.239, 7.833, 10.052], [5.818, 1.536, 5.494], [7.659, 10.104, 5.38], [1.819, 3.884, 8.096], [4.148, 8.184, 6.044], [5.887, 1.155, 8.695], [1.2, 8.951, 6.104], [4.926, 4.071, 5.941], [9.696, 1.158, 8.436], [5.078, 9.391, 5.454], [8.562, 3.426, 15.51], [5.977, 3.754, 13.472], [1.77, 10.483, 6.115], [5.759, 2.565, 7.904], [1.974, 8.242, 17.114], [5.014, 1.341, 22.412], [1.013, 8.345, 20.823], [10.193, 2.946, 18.938], [7.396, 8.411, 17.25], [5.968, 8.344, 18.684], [7.68, 6.591, 21.309], [4.493, 4.977, 17.155], [5.016, 4.84, 22.41], [3.87, -0.408, 22.833], [7.399, 3.187, 19.005], [6.312, 6.59, 22.781], [3.977, 0.961, 13.681], [1.016, 4.843, 20.823], [6.264, 8.344, 20.825], [2.331, 1.358, 17.368], [1.061, 3.091, 22.778], [8.79, 1.341, 21.02], [8.792, 4.842, 21.018], [3.218, 3.312, 17.337], [7.398, 6.535, 19.09], [1.344, 7.101, 14.524], [4.882, 2.977, 18.557], [5.982, 4.863, 18.604], [7.1, 5.232, 16.837], [2.195, -0.514, 19.104], [9.12, 3.091, 22.831], [0.648, 4.816, 18.765], [6.261, 1.342, 20.824], [3.872, 6.592, 22.832], [3.342, 2.886, 15.406], [2.151, 6.642, 19.201], [1.01, 1.34, 20.82], [10.265, 1.34, 22.408], [3.869, 3.092, 22.836], [1.947, 4.941, 17.221], [6.311, 3.09, 22.78], [10.268, 8.34, 22.411], [7.404, -0.424, 19.228], [10.265, 4.84, 22.408], [1.064, -0.408, 22.78], [8.805, 2.837, 17.433], [2.428, 3.092, 21.307], [3.542, 8.342, 21.021], [3.44, -0.443, 17.242], [6.264, 4.841, 20.824], [4.794, 0.93, 16.38], [10.12, -0.436, 19.085], [2.926, -0.712, 15.324], [9.122, -0.407, 22.835], [5.016, 8.342, 22.41], [7.678, -0.409, 21.31], [7.453, 1.212, 17.244], [0.772, 8.369, 18.756], [8.714, 6.704, 17.492], [9.983, 1.154, 17.115], [3.539, 1.342, 21.022], [3.543, 4.84, 21.021], [6.05, 1.342, 18.668], [6.312, -0.407, 22.782], [2.428, -0.409, 21.306], [3.387, 6.603, 17.604], [4.87, 6.568, 19.041], [8.79, 8.342, 21.027], [2.43, 6.591, 21.307], [5.797, 2.598, 14.578], [9.121, 6.589, 22.835], [1.063, 6.593, 22.779], [7.678, 3.091, 21.307], [2.142, 3.168, 19.171], [8.688, -0.432, 17.675], [0.877, 1.283, 18.721], [6.949, 4.911, 14.062], [10.428, 6.059, 13.884], [10.121, 6.695, 18.967], [4.544, 8.236, 17.204], [4.929, -0.309, 18.744], [0.57, 2.158, 11.727], [8.533, 9.274, 12.994], [9.573, 4.812, 17.495], [1.073, 9.02, 15.184], [4.534, 3.874, 11.043]]}, "run_times": ["melt and quench of 2 cells with the learned potential PET-MAD, 64 runs (154 atoms): 2,175 to 4,203 s each on 4 vCPUs (AMD EPYC, Intel Xeon).", "r²SCAN relaxation, 128 runs (154 atoms): 75 to 1,168 s each on 16 vCPUs (AMD EPYC, Intel Xeon).", "HSE06 single point, 4 runs (154 atoms): 345 to 671 s each on 16 vCPUs (AMD EPYC, Intel Xeon)."]}